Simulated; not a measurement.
{"material": "amorphous SiO₂/largely crystalline HfO₂ with an oxide layer of Sr, at 10.9×10¹⁴ cations/cm²", "family": "thinner and thicker dipole layers between amorphous silica and largely crystalline hafnia", "design": {"dopant": "Sr", "codopant": null, "share": 50, "cations": 12}, "added_cations_1e14_per_cm2": {"Sr": 10.88}, "method": "Learned potentials made this structure. NEP89 quenched the two films, and PET-MAD relaxed them, and then, with every mass set to 25 u, melted the middle of the stack at 5000 K, held it at 3200 K for 4.5 ps, cooled it to 1400 K in 9 ps and then to 100 K, and relaxed it. r²SCAN at 500 eV (PAW, Γ point, dipole correction) then relaxed it for up to 12 steps, towards 0.12 eV/Å. Atoms tagged 0 stayed where the potentials put them, and those tagged 2 moved as one body. The undoped stacks' and crystalline oxides' values were calculated beforehand in the DFT code, with the same PAW files. A threshold shift is the vacuum step of a blank, which is the same stack with a layer of HfO₂, less this stack's. The blank's layer has as many cations as this one. What HSE06 adds to the blank is taken from a blank with eight. No cell was tested for whether bonds still join the silica to the hafnia.", "check_against_measurements": "At this dose the method failed its check. With La, Al and Y, mean shifts from the blank were 0.37 V off, where predicting no shift gives 0.29, though the three came out in the measured order. From the stack with no layer, which wasn't the check's zero, they were 0.20 V off. The measured values were interpolated or scaled from other doses, and the other elements and quantities are unchecked at this one. Measured with Sr alone, in other stacks: the most negative of five caps of unknown dose (Kirsch et al., Applied Physics Letters, 2008), whose shifts were 0.25 to 0.6 V in size (Sivasubramani et al., VLSI Symposium 2007).", "limits": "There is no silicon channel, gate metal or fixed charge, and the layer was put at the interface by hand. The potentials have no explicit long-range electrostatics. PET-MAD's energies favour large dipoles more than r²SCAN's do, so it probably exaggerates differences between layers. The slab's free faces can set its gap. The melt's height is fixed by an assumed volume for each oxide, which the added thickness mostly repeats.", "note": "This is one small glass. Its step scatters from glass to glass by 0.6 to 1.2 V, depending on the layer, so only the mean of many is a prediction. A state's shares are as the DFT code divides it among the atoms, and another division would give other shares.", "zero_of_the_shifts": "The blank only adds HfO₂ to HfO₂, which should shift nothing, yet its vacuum step lies 0.41 ± 0.05 V from that of the stack with no layer, for an unknown cause. So the zero of these shifts is unsure by about that much, and those from the blank were mostly more negative than the measured ones.", "threshold_shift_of_all_cells_V": {"mean": -1.608, "standard_error": 0.092, "cells": 128, "mean_from_the_stack_with_no_layer": -1.198}, "r2SCAN": {"vacuum_step_hafnia_less_silica_eV": 0.694, "slab_gap_eV": 3.596, "highest_filled_state_shares": {"O": 0.95, "Si": 0.0, "Hf": 0.04, "Sr": 0.0}, "lowest_empty_state_shares": {"O": 0.68, "Si": 0.27, "Hf": 0.0, "Sr": 0.05}, "threshold_shift_V": -2.034, "largest_force_left_eV_per_angstrom": 0.175, "dopants": {"Sr": {"effective_coordination_number": 5.51, "oxygen_bond_angstrom": 2.532, "share_of_its_oxygens_on_Si": 0.62, "share_of_its_oxygens_on_Hf": 0.49}}, "Si_O_Si_bridges": 38, "oxygens_on_one_Si": 20, "O_O_bonds": 0}, "structure_from_the_learned_potentials": {"cell_angstrom": [10.5, 10.5, 30.0], "elements": "O O O O O O O O O O Si O O Si O Si O Si Si Si O O Si O Si Si O O O O O O O O O Si Si Si Si O O O O Si Si Si Si O O O O O O Si O Si Si Si O Si Si O O O Si O O O O O O O Hf O O Hf O O O Hf Hf O Hf O Hf Hf Hf Hf O Hf O O Hf O O O Hf Hf Hf O O O O O O O O O O O O Hf Hf O Hf Hf O O O Hf O O Hf O O O O O Hf O O O O O O Hf O O Hf O O O O Hf O O Sr Sr O Sr O O Sr O Sr O Sr O O O Sr Sr Sr Sr O Sr Sr O", "tags": "000000101001100110010111001110000001011111110011010100101011101010111111111211222211112211212122112222211112221211221211111121212122122122112222111111111111111111111111", "positions_angstrom": [[5.554, 1.892, 6.039], [6.562, 4.452, 5.531], [10.26, 9.547, 7.477], [0.335, 1.472, 8.595], [4.855, 10.169, 7.404], [3.696, 0.195, 5.063], [7.914, 9.152, 17.063], [0.95, 10.071, 5.15], [4.036, 5.536, 16.537], [6.982, 8.707, 7.505], [5.445, 3.518, 6.333], [9.22, 7.267, 15.698], [1.543, 8.234, 12.152], [2.313, 3.588, 5.967], [0.058, 5.784, 7.742], [3.436, 7.251, 9.228], [0.506, 5.519, 14.907], [0.138, 5.9, 6.128], [1.889, 1.726, 8.199], [3.674, 4.289, 17.471], [4.656, 7.613, 8.309], [2.48, 6.361, 8.277], [7.837, 8.21, 15.754], [7.94, 3.802, 9.546], [2.177, 0.62, 5.523], [10.296, 10.442, 8.805], [6.703, 3.359, 12.035], [0.19, 1.664, 14.227], [6.89, 1.501, 10.192], [8.821, 9.131, 5.446], [3.919, 3.954, 5.875], [5.776, 3.847, 7.923], [0.394, 7.495, 5.778], [2.238, 0.575, 7.131], [6.264, 9.827, 5.263], [6.809, 10.004, 13.386], [7.304, 8.705, 5.891], [1.799, 1.295, 14.466], [1.094, 5.874, 8.943], [0.623, 7.01, 10.046], [8.767, 10.396, 9.427], [6.115, 5.556, 9.923], [1.827, 10.425, 15.401], [2.519, 3.486, 10.433], [7.601, 5.665, 5.973], [6.919, 4.729, 8.727], [7.363, 10.47, 10.3], [4.759, 3.038, 17.395], [7.612, 5.646, 7.596], [2.711, 8.604, 9.714], [9.173, 5.46, 5.527], [9.083, 2.458, 11.507], [2.057, 3.175, 7.514], [10.387, 9.056, 5.934], [0.59, 9.79, 10.09], [5.102, 0.3, 5.919], [4.839, 5.253, 10.916], [5.566, 8.991, 8.269], [3.762, 6.456, 10.577], [1.351, 8.422, 10.597], [7.649, 2.816, 10.856], [7.103, 7.134, 5.436], [4.941, 5.322, 12.498], [1.957, 2.213, 5.101], [9.418, 5.897, 14.766], [1.336, 4.87, 5.617], [6.137, 9.514, 9.715], [8.546, 4.649, 15.348], [4.078, 3.903, 10.374], [1.394, 4.527, 9.795], [2.51, 1.991, 9.69], [6.55, 0.94, 14.096], [2.624, 10.378, 17.317], [10.223, 6.921, 19.235], [6.99, 6.703, 19.016], [1.396, 7.189, 23.405], [6.727, 4.113, 19.156], [8.514, 4.424, 20.865], [8.396, 5.824, 24.88], [10.146, 4.524, 24.509], [4.899, 1.94, 23.408], [4.899, 5.821, 24.877], [10.242, 5.486, 20.66], [8.344, 1.683, 21.211], [1.248, 2.832, 19.258], [8.275, 8.208, 19.631], [6.644, 9.773, 24.507], [6.649, 4.528, 24.508], [8.428, 2.292, 17.284], [6.772, 0.323, 20.837], [6.645, 8.301, 23.115], [1.542, 4.444, 20.59], [1.396, 1.939, 23.409], [1.405, 6.937, 21.298], [1.395, 8.629, 24.93], [8.394, 0.571, 24.884], [5.055, 2.957, 19.656], [10.064, 0.27, 20.874], [10.144, 9.775, 24.508], [3.147, 3.05, 23.123], [10.147, 3.051, 23.121], [8.393, 8.63, 24.927], [4.9, 3.381, 24.934], [2.058, 4.049, 17.623], [9.983, 9.42, 19.287], [4.94, 6.865, 21.178], [5.038, 4.239, 21.193], [4.893, 0.571, 24.879], [10.146, 8.3, 23.118], [3.146, 8.302, 23.117], [4.03, 4.719, 19.047], [8.396, 7.189, 23.402], [3.264, 5.72, 20.731], [1.405, 1.456, 17.661], [4.895, 7.189, 23.403], [3.148, 4.524, 24.51], [1.313, 1.741, 21.218], [1.397, 5.82, 24.878], [6.525, 9.327, 19.559], [6.713, 5.536, 20.734], [1.334, 9.713, 21.12], [10.11, 4.108, 18.87], [1.335, 8.314, 19.651], [1.449, 8.791, 17.559], [8.397, 3.382, 24.934], [8.358, 6.956, 21.239], [10.144, 5.772, 22.922], [6.6, 7.193, 15.634], [8.396, 1.938, 23.409], [4.912, 1.311, 21.232], [1.396, 3.378, 24.937], [3.139, 0.523, 22.923], [8.403, 9.612, 21.202], [3.146, 5.774, 22.923], [10.142, 0.522, 22.924], [2.959, 0.551, 20.837], [4.896, 8.629, 24.931], [6.644, 0.523, 22.923], [8.427, 2.882, 19.261], [2.773, 6.956, 19.16], [1.393, 0.57, 24.882], [6.648, 5.773, 22.92], [6.649, 3.051, 23.12], [3.145, 9.776, 24.508], [4.41, 9.88, 16.717], [6.613, 1.584, 19.255], [9.892, 0.105, 17.164], [0.247, 3.316, 16.146], [9.078, 6.138, 13.207], [3.269, 9.126, 13.786], [7.864, 9.144, 14.364], [7.603, 10.091, 11.887], [4.907, 7.97, 18.339], [3.192, 2.08, 19.515], [8.293, 2.663, 13.791], [10.058, 1.583, 19.358], [6.649, 5.121, 16.932], [2.041, 3.394, 11.946], [5.537, 9.054, 13.15], [2.578, 2.573, 15.027], [0.863, 5.703, 12.42], [4.302, 2.862, 13.186], [6.698, 6.834, 13.127], [0.59, 1.306, 11.728], [3.129, 9.75, 19.318], [1.345, 6.417, 17.065], [6.296, 0.87, 16.853], [2.554, 0.793, 13.09]]}, "structure_after_r2SCAN": {"cell_angstrom": [10.5, 10.5, 30.0], "elements": "O O O O O O O O O O Si O O Si O Si O Si Si Si O O Si O Si Si O O O O O O O O O Si Si Si Si O O O O Si Si Si Si O O O O O O Si O Si Si Si O Si Si O O O Si O O O O O O O Hf O O Hf O O O Hf Hf O Hf O Hf Hf Hf Hf O Hf O O Hf O O O Hf Hf Hf O O O O O O O O O O O O Hf Hf O Hf Hf O O O Hf O O Hf O O O O O Hf O O O O O O Hf O O Hf O O O O Hf O O Sr Sr O Sr O O Sr O Sr O Sr O O O Sr Sr Sr Sr O Sr Sr O", "tags": "000000101001100110010111001110000001011111110011010100101011101010111111111211222211112211212122112222211112221211221211111121212122122122112222111111111111111111111111", "positions_angstrom": [[5.554, 1.892, 6.039], [6.562, 4.452, 5.531], [10.26, 9.547, 7.477], [0.335, 1.472, 8.595], [4.855, 10.169, 7.404], [3.696, 0.195, 5.063], [8.363, 8.545, 16.885], [0.95, 10.071, 5.15], [4.565, 4.439, 15.747], [6.982, 8.707, 7.505], [5.445, 3.518, 6.333], [9.671, 6.824, 15.448], [1.702, 8.23, 12.054], [2.313, 3.588, 5.967], [0.058, 5.784, 7.742], [3.39, 7.279, 9.16], [0.96, 5.095, 14.633], [0.138, 5.9, 6.128], [1.889, 1.726, 8.199], [4.209, 3.417, 16.952], [4.656, 7.613, 8.309], [2.491, 6.298, 8.253], [8.263, 7.682, 15.523], [7.903, 3.783, 9.587], [2.177, 0.62, 5.523], [10.296, 10.442, 8.805], [6.999, 3.438, 12.204], [0.511, 1.142, 14.073], [6.919, 1.469, 10.415], [8.821, 9.131, 5.446], [3.919, 3.954, 5.875], [5.776, 3.847, 7.923], [0.394, 7.495, 5.778], [2.238, 0.575, 7.131], [6.264, 9.827, 5.263], [7.204, 9.487, 13.192], [7.304, 8.705, 5.891], [2.144, 0.835, 14.232], [1.099, 5.834, 8.939], [0.644, 6.994, 10.008], [8.73, 10.478, 9.267], [6.129, 5.607, 9.894], [2.303, 9.893, 15.001], [2.604, 3.479, 10.354], [7.601, 5.665, 5.973], [6.919, 4.729, 8.727], [7.436, 10.442, 10.279], [5.26, 2.146, 16.966], [7.612, 5.646, 7.596], [2.626, 8.639, 9.537], [9.173, 5.46, 5.527], [9.23, 2.318, 11.439], [2.057, 3.175, 7.514], [10.387, 9.056, 5.934], [0.515, 9.763, 10.102], [5.102, 0.3, 5.919], [4.786, 5.314, 10.792], [5.566, 8.991, 8.269], [3.738, 6.569, 10.559], [1.345, 8.42, 10.54], [7.778, 2.797, 10.942], [7.103, 7.134, 5.436], [4.856, 5.213, 12.36], [1.957, 2.213, 5.101], [9.873, 5.48, 14.507], [1.336, 4.87, 5.617], [6.142, 9.557, 9.692], [8.996, 4.219, 15.033], [4.064, 4.052, 10.051], [1.387, 4.486, 9.794], [2.572, 1.968, 9.65], [6.818, 0.39, 13.903], [3.202, 9.702, 16.895], [10.8, 6.225, 18.786], [7.561, 6.028, 18.566], [1.982, 6.476, 22.936], [7.292, 3.424, 18.732], [9.082, 3.73, 20.415], [8.982, 5.11, 24.412], [10.732, 3.811, 24.041], [5.484, 1.227, 22.939], [5.484, 5.108, 24.408], [10.822, 4.801, 20.211], [8.94, 0.999, 20.762], [1.801, 2.127, 18.849], [8.852, 7.555, 19.166], [7.23, 9.06, 24.038], [7.235, 3.814, 24.039], [8.931, 1.73, 16.779], [7.362, -0.353, 20.41], [7.231, 7.587, 22.646], [2.143, 3.764, 20.137], [1.981, 1.225, 22.94], [1.997, 6.243, 20.812], [1.981, 7.916, 24.461], [8.98, -0.142, 24.415], [5.63, 2.254, 19.196], [10.662, -0.426, 20.392], [10.73, 9.062, 24.039], [3.733, 2.337, 22.654], [10.732, 2.337, 22.653], [8.979, 7.917, 24.458], [5.486, 2.667, 24.465], [2.606, 3.384, 17.267], [10.574, 8.732, 18.796], [5.518, 6.179, 20.705], [5.536, 3.582, 20.683], [5.479, -0.142, 24.411], [10.732, 7.587, 22.649], [3.732, 7.588, 22.649], [4.715, 4.075, 18.415], [8.982, 6.475, 22.934], [3.87, 5.007, 20.23], [1.986, 0.755, 17.292], [5.481, 6.476, 22.934], [3.733, 3.811, 24.041], [1.868, 1.029, 20.748], [1.983, 5.106, 24.409], [7.046, 8.606, 19.255], [7.29, 4.873, 20.282], [1.937, 9.014, 20.605], [10.67, 3.414, 18.464], [1.881, 7.584, 19.174], [2.055, 8.102, 17.075], [8.983, 2.668, 24.465], [8.941, 6.26, 20.767], [10.729, 5.058, 22.453], [7.039, 6.654, 15.385], [8.982, 1.225, 22.94], [5.5, 0.644, 20.772], [1.982, 2.665, 24.468], [3.725, -0.191, 22.454], [9.013, 8.93, 20.728], [3.732, 5.06, 22.454], [10.728, -0.191, 22.455], [3.549, -0.135, 20.375], [5.482, 7.916, 24.462], [7.229, -0.19, 22.454], [8.985, 2.212, 18.862], [3.398, 6.286, 18.668], [1.979, -0.143, 24.413], [7.234, 5.06, 22.451], [7.235, 2.338, 22.651], [3.731, 9.063, 24.039], [4.93, 9.181, 16.16], [7.203, 0.894, 18.813], [10.473, -0.56, 16.655], [0.596, 2.882, 15.932], [9.529, 5.821, 12.97], [3.822, 8.94, 13.298], [8.296, 8.754, 14.232], [7.936, 9.841, 11.715], [5.523, 7.396, 17.977], [3.756, 1.446, 19.117], [8.574, 2.106, 13.816], [10.58, 0.886, 18.869], [7.138, 4.518, 16.621], [2.278, 3.369, 11.894], [6.078, 8.407, 12.852], [2.821, 2.113, 14.909], [1.3, 5.701, 12.291], [4.435, 2.924, 13.375], [7.076, 6.074, 12.921], [0.826, 1.28, 11.646], [3.791, 9.112, 18.835], [2.349, 5.788, 16.481], [6.822, 0.174, 16.462], [2.884, 0.608, 12.79]]}, "run_times": ["melt and quench of 2 cells with the learned potential PET-MAD, 64 runs (168 atoms): 3,206 to 5,577 s each on 4 vCPUs (AMD EPYC, Intel Xeon).", "r²SCAN relaxation, 128 runs (168 atoms): 98 to 1,326 s each on 16 vCPUs (AMD EPYC, Intel Xeon).", "HSE06 single point, 4 runs (168 atoms): 426 to 1,154 s each on 16 vCPUs (AMD EPYC, Intel Xeon)."]}